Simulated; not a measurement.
{"formula": "SrZn3Sb3", "space_group": "R-3", "property": "optical response and colour of a metal", "method": {"name": "r²SCAN+rVV10", "program": "dft", "known_error": "In our tests on 21 metals, its reflectance near 633 nm missed the measured one by 4 percentage points in the median, but by 19 to 28 in copper, TiN and AuAl₂, and in an earlier test by 38 in VN."}, "notes": ["The spectrum is that of independent particles, without local fields or spin–orbit coupling. The free electrons' damping isn't calculated, but taken as 0.1 eV. The transitions between bands are smeared by 0.1 eV, and their lifetimes, which would smooth peaks and dips, are left out.", "A reflectance is a flat surface's at normal incidence, and the colour is that of its mirror reflection in daylight. They and ε are means over polarisations. The film is free-standing and has that mean ε, and the sunlight is AM1.5G. The sphere is far smaller than the wavelength, and a value for a range is a mean over photon energy.", "The lowest plasmon is taken as the first energy at which ε₁ rises through zero with an ε₂ under 2, or under 5 if that zero is sharp. The strongest peak of energy loss can lie far higher. Over 8 eV ε₁ often grazes zero, so the plasmon can be many eV wide, and another zero could have counted. Its energy hasn't been tested against measurement."], "values": {"unscreened_plasma_energy_of_free_electrons_eV": 2.63, "least_unscreened_plasma_energy_over_polarisations_eV": 1.66, "polarisation_of_plasmon_and_onset": "across c", "lowest_plasmon_eV": 13.0, "interband_onset_eV": null, "reflectance_percent": {"450 nm": 41, "550 nm": 31, "633 nm": 28, "650 nm": 28}, "permittivity_at_633_nm": {"ε1": 8.1, "ε2": 4.0}, "interband_ε2": {"0.5 eV": 21, "0.75 eV": 17, "1 eV": 13, "1.25 eV": 6.5, "1.5 eV": 3.9, "2 eV": 3.8, "3 eV": 14, "5 eV": 12}, "colour_CIELAB": {"L*": 63, "a*": 0, "b*": -12, "C*": 12}, "sunlight_absorbed_by_an_opaque_piece_percent": 63, "daylight_through_a_10_nm_film_percent": 54, "width_of_hyperbolic_range_eV": 0.0, "absorption_of_a_small_sphere_in_water_um2_per_um3": {"400 to 700 nm": 7.0, "700 to 1350 nm": 9.3}, "mean_interband_ε2_from_800_to_2500_nm": 12}, "structure": {"cell": {"a": 7.494, "c": 23.733}, "sites": [["Sr", "6c", 0, 0, 0.1661], ["Zn", "18f", 0.0011, 0.3463, 0.6297], ["Sb", "18f", 0.0013, 0.3202, 0.411]], "relaxed_in": "r²SCAN+rVV10", "starting_structure": "a calculated one from the Alexandria database"}, "ground_state": {"method": "r²SCAN+rVV10", "program": "dft", "energy_above_hull_meV_per_atom": 71, "magnetic_order": "none"}, "notes_on_the_results": {"notes": ["The free electrons' plasma energy is 2.63 eV (3.0 across c and 1.7 along c). The plasmon is given for light polarised across c, where the crystal conducts best. That polarisation's ε₁ first rises through zero at 1.25 eV, but with an ε₂ of 6.4 that is too damped to count as a plasmon. The lowest zero that is sharp, or has little loss, is the plasmon at 13.00 eV.", "Up to 8 eV, the mean ε₂ of the transitions between bands has a local peak of 18 at 3.4 eV. For light polarised across c, the ε₂ of the transitions between bands is already over 1 at 0.3 eV, the lowest energy that is looked at, so no onset is given. A clear window, in which it stays under 1 just above the plasmon, is looked for only where the plasmon lies under 5 eV.", "At 633 nm, depending on the polarisation, it reflects 27% across c and 30% along c, a contrast of 3 points.", "Between 0.5 and 5 eV, a small sphere of it in water absorbs with its most prominent peak at 1.23 eV, where its cross-section for each volume is 15 μm² per μm³ and ε is −0.59 + 6.7i for the polarisation that absorbs most. By 5 eV that cross-section has risen further, to 50. The sphere's plasmon needs ε₁ near −3.5 and a small ε₂.", "From 3.69 eV to 4.62 eV, ε₁ is negative for one polarisation and positive for another, and that is the widest of several such stretches. But to count as hyperbolic it has to be larger in size than ε₂ in both, and no such range is 0.05 eV wide. Within that stretch it comes nearest at 4.17 eV, where ε is −2.8 + 13i across c and 4.2 + 18i along c."]}, "run_times": {"this_property": ["r²SCAN+rVV10 single point with independent-particle optics (14 atoms, 196 k-points, 207 bands, k·p interpolation between the k-points): 39 s on 16 vCPUs (AMD EPYC)."]}}